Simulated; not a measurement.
{"formula": "ZrTi2Ni4Sb4", "space_group": "I-42m", "property": "Bader charges", "method": {"name": "r²SCAN, with Bader's analysis of the density", "program": "our DFT code", "known_error": "In our tests on over 100 crystals, our DFT code's and VASP's mean charges of an element differed by 0.01 e in the median, and by about 0.3 e at most, in perchlorates, where our DFT code's match a calculation with all the electrons."}, "notes": ["Sites are numbered by element in the order of the structure's list, and are given only where an element's atoms differ by 0.05 e or more.", "A Bader charge is not an oxidation state: in a salt it's usually smaller, and in an alloy it also counts how the atoms share the space.", "Our own script averages the atoms' charges, and gives any maximum of the density on a bond between two like atoms of a non-metal or metalloid to those atoms.", "The values leave out spin–orbit coupling."], "caution": "The crystal's structure or ground state is in some doubt; see the notes after the results.", "structure": {"cell": {"a": 5.954, "c": 11.733}, "sites": [["Zr", "2a", 0, 0, 0], ["Ti", "4d", 0, 0.5, 0.25], ["Ni", "8i", 0.2408, 0.2408, 0.1328], ["Sb", "4c", 0, 0.5, 0], ["Sb", "4e", 0, 0, 0.2635]], "relaxed_in": "r²SCAN", "starting_structure": "a calculated one from the Open Quantum Materials Database"}, "values": {"mean_charges_e": {"Zr": 1.56, "Ti": 1.41, "Ni": -0.73, "Sb": -0.36}, "charges_of_unlike_sites_e": {"Sb1": -0.44, "Sb2": -0.28}, "mean_basin_volumes_Å3": {"Zr": 14.1, "Ti": 10.9, "Ni": 16.1, "Sb": 26.9}}, "ground_state": {"method": "r²SCAN", "program": "our DFT code", "energy_above_hull_meV_per_atom": 11, "magnetic_order": "none"}, "notes_on_the_results": {"notes": ["The remaining notes are on the crystal's structure and ground state.", "Without spin–orbit coupling, a narrow gap in r²SCAN of a compound of Sb, Te, Hg or Tl can be too wide as well as too narrow."]}, "run_times": {"this_property": ["Our DFT code, r²SCAN single point with Bader charges (11 atoms, 200 k-points): 35 s on 4 vCPUs (AMD EPYC)."]}}